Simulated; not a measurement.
{"material": "amorphous SiO₂/largely crystalline HfO₂ with an oxide layer of 75% Zr and 25% Dy", "family": "dipole layers between amorphous silica and largely crystalline hafnia", "design": {"dopant": "Dy", "codopant": "Zr", "share": 75}, "added_cations_1e14_per_cm2": {"Dy": 1.81, "Zr": 5.44}, "method": "Learned potentials made this structure. NEP89 quenched the two films, and PET-MAD relaxed them, and then, with every mass set to 25 u, melted the middle of the stack at 5000 K, held it at 3200 K for 4.5 ps, cooled it to 1400 K in 9 ps and then to 100 K, and relaxed it. r²SCAN in our DFT code at 500 eV (PAW, Γ point, dipole correction) then relaxed it for up to 12 steps, towards 0.12 eV/Å. Atoms tagged 0 stayed where the potentials put them, and those tagged 2 moved as one body. The undoped stacks' and crystalline oxides' values were calculated beforehand in our DFT code, with the same PAW files. A threshold shift is the vacuum step of a blank, which is the same stack with a layer of HfO₂, less this stack's. The learned potential is poor for open 4f shells, so it melted Y in place of Dy, and only the DFT relaxation tells the two apart. There Dy is trivalent, with its 4f electrons held in the core, so their levels are left out of the gap.", "check_against_measurements": "This method missed its check: for six elements, differences between mean shifts were 0.32 V off, where 0.25 was allowed and predicting no change gives 0.44. That supports a large change's direction, and not its size. The other quantities are unchecked. Measured with Dy alone, in other stacks: about −0.25 V from a 1 nm cap, of which an unknown share reached the interface (Van Elshocht et al., Journal of Vacuum Science and Technology B 27, 209, 2009). No measured shift was compared for Zr.", "limits": "There is no silicon channel, gate metal or fixed charge, and the layer was put at the interface by hand. The potentials have no explicit long-range electrostatics. PET-MAD's energies favour large dipoles more than r²SCAN's do, so it probably exaggerates differences between layers. The slab's free faces can set its gap. The melt's height is fixed by an assumed volume for each oxide, which the added thickness mostly repeats.", "note": "This is one small glass. Its step scatters from glass to glass by 0.6 to 1.2 V, depending on the layer, so only the mean of many is a prediction. A state's shares are as our DFT code divides it among the atoms, and another division would give other shares.", "caution": "Some of these results are doubtful; see the notes after them.", "zero_of_the_shifts": "The blank only adds HfO₂ to HfO₂, which should shift nothing, yet its vacuum step lies 0.26 ± 0.05 V from that of the stack with no layer, for an unknown cause. So the zero of these shifts is unsure by about that much, and those from the blank were mostly more negative than the measured ones. This layer's mean shift is negative from the blank and positive from the stack with no layer, so the calculation doesn't show which way it moves a threshold.", "threshold_shift_of_all_cells_V": {"mean": -0.199, "standard_error": 0.063, "cells": 128, "mean_from_the_stack_with_no_layer": 0.065}, "r2SCAN": {"vacuum_step_hafnia_less_silica_eV": -2.652, "slab_gap_eV": 2.418, "highest_filled_state_shares": {"Si": 0.07, "O": 0.93, "Hf": 0.0, "Zr": 0.0, "Dy": 0.0}, "lowest_empty_state_shares": {"Si": 0.0, "O": 0.41, "Hf": 0.57, "Zr": 0.01, "Dy": 0.0}, "threshold_shift_V": 0.739, "largest_force_left_eV_per_angstrom": 0.087, "dopants": {"Dy": {"effective_coordination_number": 5.17, "oxygen_bond_angstrom": 2.253, "share_of_its_oxygens_on_Si": 0.82, "share_of_its_oxygens_on_Hf": 0.27}, "Zr": {"effective_coordination_number": 5.19, "oxygen_bond_angstrom": 2.07, "share_of_its_oxygens_on_Si": 0.54, "share_of_its_oxygens_on_Hf": 0.46}}, "Si_O_Si_bridges": 36, "oxygens_on_one_Si": 23, "O_O_bonds": 0}, "structure_from_the_learned_potentials": {"cell_angstrom": [10.5, 10.5, 29.0], "elements": "Si Si O O O O Si Si O Si Si Si O O Si O O O O O Si Si Si O Si Si O O Si Si O Si O O O O O Si Si O O O O O O O O O O O Si O Si O O O Si O O O Si O O O O O O O O Si Si O O O O O O O O Hf Hf O Hf Hf O O Hf O O Hf Hf O O O Hf O O O O O O O Hf O O Hf Hf Hf Hf O O Hf Hf O O O Hf Hf O O O O O O Hf O O Hf Hf O O O O Hf O O Hf O O O Hf O Hf O O Zr O Zr O O Zr O O O O O Dy O Zr O O O Dy Zr Zr O O", "tags": "01010001011101111101010101100000111011110001101110110101101000011001101012222211222222211221121212121111111222211221222111212212121221111122111111111111111111111111111", "positions_angstrom": [[0.085, 1.847, 6.152], [1.02, 8.071, 9.149], [5.733, 1.923, 8.814], [1.769, 5.021, 10.637], [9.48, 2.924, 5.521], [9.494, 8.159, 6.092], [8.336, 3.964, 6.147], [1.841, 7.962, 12.03], [6.788, 7.422, 5.862], [3.22, 4.432, 10.693], [6.86, 0.78, 8.668], [6.897, 1.242, 12.23], [6.843, 3.628, 5.573], [4.705, 7.864, 9.585], [8.856, 9.984, 11.236], [4.562, 5.418, 10.735], [8.858, 8.734, 10.255], [0.772, 6.752, 12.471], [8.656, 5.58, 6.043], [4.916, 5.884, 13.83], [0.212, 9.227, 6.443], [5.578, 6.352, 15.21], [4.4, 2.756, 8.419], [9.855, 9.198, 15.312], [8.275, 7.118, 6.524], [8.849, 7.272, 9.548], [3.359, 7.441, 11.823], [4.267, 8.167, 5.08], [3.259, 9.254, 5.831], [3.869, 7.798, 8.199], [1.657, 8.867, 5.719], [5.261, 3.991, 5.834], [0.225, 2.753, 12.5], [8.19, 6.189, 10.528], [6.114, 7.271, 11.712], [4.216, 2.88, 5.209], [9.234, 9.614, 12.785], [7.863, 9.82, 17.524], [7.447, 6.326, 11.974], [3.576, 3.247, 9.676], [1.594, 2.156, 5.603], [10.28, 0.24, 5.956], [2.362, 7.375, 8.627], [7.292, 0.13, 11.069], [1.32, 8.664, 10.648], [8.092, 7.309, 8.144], [6.602, 9.93, 8.021], [3.295, 3.863, 12.248], [8.34, 2.036, 12.399], [3.715, 9.208, 7.401], [3.155, 3.362, 15.186], [8.299, 1.437, 8.836], [5.203, 6.975, 5.76], [4.273, 6.665, 16.219], [8.313, 3.641, 7.728], [0.166, 6.982, 17.85], [9.692, 2.2, 11.439], [0.012, 2.103, 7.753], [10.397, 6.916, 9.256], [4.516, 6.73, 7.199], [3.172, 1.799, 5.88], [5.078, 5.465, 5.134], [3.427, 1.845, 7.491], [6.566, 9.029, 18.06], [9.641, 3.205, 10.132], [3.462, 0.288, 5.323], [4.916, 3.97, 7.446], [5.716, 2.252, 12.011], [9.906, 0.682, 10.87], [9.313, 2.744, 8.622], [4.692, 7.057, 10.982], [0.502, 9.185, 8.061], [0.457, 2.529, 19.459], [4.337, 4.3, 22.107], [1.86, 2.545, 23.864], [4.67, 6.05, 23.918], [9.919, 2.543, 23.919], [1.861, 6.047, 23.865], [10.178, 3.975, 17.101], [3.678, 6.288, 18.279], [3.227, 9.547, 22.392], [7.109, 9.548, 23.863], [5.814, 7.796, 23.493], [0.563, 4.292, 23.494], [4.337, 0.798, 22.108], [1.809, 7.798, 21.906], [0.562, 7.793, 23.493], [0.596, 9.484, 19.18], [2.776, 8.155, 17.736], [0.565, 0.793, 23.494], [8.478, 9.546, 22.391], [8.103, 0.707, 18.414], [4.878, 7.566, 19.186], [9.589, 0.794, 22.106], [9.358, 2.435, 18.269], [7.06, 7.793, 21.906], [5.227, 0.985, 18.38], [1.86, 9.545, 23.864], [4.309, 9.045, 13.909], [7.111, 6.048, 23.866], [3.254, 2.931, 16.794], [9.058, 8.767, 17.785], [4.161, 2.674, 18.657], [7.811, 3.812, 17.958], [1.23, 7.398, 15.54], [9.997, 7.836, 19.632], [6.88, 4.298, 19.662], [3.226, 6.049, 22.392], [5.812, 0.796, 23.494], [4.669, 9.546, 23.918], [7.107, 2.545, 23.863], [1.625, 0.629, 19.85], [6.675, 8.036, 19.902], [9.92, 6.044, 23.916], [1.809, 4.296, 21.908], [2.19, 4.694, 15.01], [8.476, 2.543, 22.392], [8.477, 6.044, 22.391], [4.667, 2.55, 23.92], [2.945, 5.836, 20.21], [8.453, 9.099, 20.277], [5.658, 2.704, 20.126], [9.587, 4.292, 22.108], [7.059, 4.847, 12.468], [3.227, 2.548, 22.391], [7.059, 0.795, 21.907], [10.348, 1.132, 16.934], [5.812, 4.297, 23.495], [5.898, 9.572, 14.918], [7.057, 4.298, 21.908], [5.696, 9.767, 20.291], [1.81, 0.798, 21.907], [9.588, 7.795, 22.104], [0.474, 8.794, 16.944], [2.722, 0.822, 18.186], [5.049, 4.625, 18.607], [4.295, 9.538, 18.508], [0.009, 5.97, 20.231], [4.338, 7.798, 22.105], [9.919, 9.544, 23.918], [6.655, 0.986, 19.873], [8.225, 2.607, 20.179], [1.354, 4.6, 19.909], [3.098, 9.827, 20.224], [4.633, 3.294, 14.622], [5.244, 4.08, 12.883], [9.785, 5.67, 15.039], [3.098, 8.448, 15.29], [7.564, 10.328, 16.035], [6.454, 7.728, 15.114], [8.363, 4.403, 15.913], [2.146, 2.168, 14.693], [2.087, 4.972, 18.009], [6.587, 5.247, 15.808], [1.624, 8.814, 13.392], [2.903, 2.59, 20.19], [1.227, 4.587, 12.716], [1.873, 9.962, 15.94], [1.759, 1.336, 16.443], [8.444, 7.046, 13.014], [7.68, 6.193, 19.979], [6.814, 0.416, 13.644], [8.957, 0.692, 14.517], [10.066, 7.835, 13.828], [0.829, 5.541, 16.403], [4.518, 9.65, 16.396], [8.406, 2.65, 15.258]]}, "structure_after_r2SCAN": {"cell_angstrom": [10.5, 10.5, 29.0], "elements": "Si Si O O O O Si Si O Si Si Si O O Si O O O O O Si Si Si O Si Si O O Si Si O Si O O O O O Si Si O O O O O O O O O O O Si O Si O O O Si O O O Si O O O O O O O O Si Si O O O O O O O O Hf Hf O Hf Hf O O Hf O O Hf Hf O O O Hf O O O O O O O Hf O O Hf Hf Hf Hf O O Hf Hf O O O Hf Hf O O O O O O Hf O O Hf Hf O O O O Hf O O Hf O O O Hf O Hf O O Zr O Zr O O Zr O O O O O Dy O Zr O O O Dy Zr Zr O O", "tags": "01010001011101111101010101100000111011110001101110110101101000011001101012222211222222211221121212121111111222211221222111212212121221111122111111111111111111111111111", "positions_angstrom": [[0.085, 1.847, 6.152], [1.034, 8.101, 9.154], [5.733, 1.923, 8.814], [1.84, 5.14, 10.64], [9.48, 2.924, 5.521], [9.494, 8.159, 6.092], [8.336, 3.964, 6.147], [1.847, 8.122, 12.026], [6.788, 7.422, 5.862], [3.267, 4.49, 10.719], [6.863, 0.788, 8.661], [6.906, 1.457, 12.194], [6.843, 3.628, 5.573], [4.706, 7.874, 9.582], [8.84, 10.128, 11.218], [4.604, 5.499, 10.862], [8.824, 8.863, 10.25], [0.774, 6.937, 12.514], [8.656, 5.58, 6.043], [4.803, 6.112, 13.858], [0.212, 9.227, 6.443], [5.449, 6.649, 15.221], [4.4, 2.756, 8.419], [9.783, 9.496, 15.298], [8.275, 7.118, 6.524], [8.823, 7.378, 9.563], [3.356, 7.577, 11.848], [4.267, 8.167, 5.08], [3.259, 9.254, 5.831], [3.869, 7.798, 8.199], [1.657, 8.867, 5.719], [5.261, 3.991, 5.834], [0.256, 2.893, 12.489], [8.149, 6.333, 10.589], [6.087, 7.439, 11.766], [4.216, 2.88, 5.209], [9.222, 9.82, 12.783], [7.761, 10.186, 17.502], [7.441, 6.54, 12.038], [3.636, 3.32, 9.696], [1.594, 2.156, 5.603], [10.28, 0.24, 5.956], [2.362, 7.375, 8.627], [7.288, 0.299, 11.082], [1.346, 8.77, 10.621], [8.092, 7.309, 8.144], [6.618, 9.902, 8.098], [3.29, 3.946, 12.282], [8.379, 2.193, 12.389], [3.715, 9.208, 7.401], [3.091, 3.7, 15.181], [8.301, 1.447, 8.851], [5.203, 6.975, 5.76], [4.144, 7.019, 16.212], [8.313, 3.641, 7.728], [0.047, 7.329, 17.842], [9.741, 2.317, 11.425], [0.012, 2.103, 7.753], [10.378, 6.99, 9.346], [4.516, 6.73, 7.199], [3.172, 1.799, 5.88], [5.078, 5.465, 5.134], [3.427, 1.845, 7.491], [6.447, 9.43, 18.042], [9.661, 3.281, 10.103], [3.462, 0.288, 5.323], [4.916, 3.97, 7.446], [5.776, 2.531, 11.989], [9.927, 0.798, 10.862], [9.313, 2.744, 8.622], [4.688, 7.163, 11.021], [0.502, 9.185, 8.061], [0.298, 2.901, 19.436], [4.15, 4.706, 22.072], [1.673, 2.951, 23.829], [4.482, 6.456, 23.883], [9.732, 2.949, 23.884], [1.674, 6.453, 23.83], [10.067, 4.327, 17.078], [3.537, 6.681, 18.268], [3.039, 9.953, 22.356], [6.922, 9.954, 23.828], [5.627, 8.202, 23.458], [0.376, 4.698, 23.459], [4.15, 1.204, 22.072], [1.622, 8.204, 21.871], [0.375, 8.2, 23.458], [0.458, 9.839, 19.203], [2.627, 8.542, 17.728], [0.378, 1.199, 23.459], [8.29, 9.952, 22.356], [7.963, 1.094, 18.359], [4.741, 7.959, 19.152], [9.402, 1.2, 22.071], [9.227, 2.801, 18.21], [6.872, 8.199, 21.871], [5.082, 1.367, 18.356], [1.673, 9.951, 23.829], [4.254, 9.351, 13.866], [6.924, 6.455, 23.831], [3.135, 3.278, 16.786], [8.951, 9.133, 17.781], [4.032, 3.067, 18.646], [7.7, 4.202, 17.93], [1.154, 7.726, 15.543], [9.838, 8.189, 19.606], [6.748, 4.686, 19.612], [3.039, 6.455, 22.357], [5.625, 1.202, 23.459], [4.481, 9.952, 23.883], [6.92, 2.951, 23.828], [1.455, 1.009, 19.808], [6.531, 8.432, 19.865], [9.733, 6.45, 23.881], [1.622, 4.702, 21.873], [2.136, 5.034, 14.993], [8.289, 2.949, 22.357], [8.29, 6.45, 22.356], [4.479, 2.956, 23.884], [2.793, 6.23, 20.19], [8.287, 9.525, 20.251], [5.53, 3.088, 20.086], [9.4, 4.698, 22.072], [7.084, 5.097, 12.669], [3.04, 2.954, 22.356], [6.872, 1.202, 21.872], [10.258, 1.443, 16.944], [5.624, 4.704, 23.46], [5.814, 9.872, 14.906], [6.87, 4.704, 21.873], [5.539, 10.152, 20.267], [1.622, 1.204, 21.871], [9.401, 8.201, 22.069], [0.39, 9.137, 16.944], [2.58, 1.19, 18.17], [4.919, 5.025, 18.6], [4.138, 9.929, 18.48], [-0.114, 6.342, 20.221], [4.151, 8.204, 22.07], [9.732, 9.95, 23.883], [6.516, 1.357, 19.824], [8.073, 2.994, 20.145], [1.214, 4.964, 19.867], [2.942, 10.234, 20.206], [4.584, 3.539, 14.661], [5.24, 4.31, 12.924], [9.683, 6.016, 15.054], [2.995, 8.799, 15.221], [7.489, 10.642, 15.999], [6.338, 8.02, 15.11], [8.245, 4.74, 15.86], [2.056, 2.534, 14.669], [1.973, 5.33, 17.992], [6.443, 5.554, 15.866], [1.626, 9.037, 13.356], [2.75, 3.007, 20.16], [1.239, 4.75, 12.682], [1.767, 10.312, 15.884], [1.653, 1.679, 16.4], [8.424, 7.326, 13.029], [7.565, 6.593, 19.976], [6.778, 0.675, 13.625], [8.891, 0.966, 14.494], [10.044, 8.102, 13.825], [0.737, 5.875, 16.369], [4.409, 9.993, 16.36], [8.358, 2.938, 15.318]]}, "notes_on_the_results": {"known_limit": "Where our DFT code holds a lanthanide's 4f shell in the core, it uses pslibrary's PAW files with an added f projector. That projector was set by agreement with VASP, so a repeat in VASP isn't wholly independent. "}, "run_times": ["melt and quench of 2 cells with the learned potential PET-MAD, 64 runs (167 atoms): 2,020 to 5,222 s each on 4 vCPUs (AMD EPYC, Intel Xeon).", "r²SCAN relaxation in our DFT code, 128 runs (167 atoms): 122 to 805 s each on 16 vCPUs (AMD EPYC, Intel Xeon).", "HSE06 single point in our DFT code, 4 runs (167 atoms): 458 to 646 s each on 16 vCPUs (AMD EPYC)."]}